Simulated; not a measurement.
{"formula": "CaBiAlO4", "space_group": "Cmcm", "property": "band gap", "method": {"name": "HSE06, without phonons or spin–orbit coupling, but for the values that name the coupling", "program": "dft", "known_error": "In our tests on 56 compounds of Tl, Pb or Bi, HSE06 without spin–orbit coupling missed the measured gap by 0.5 eV on average, and was usually too wide."}, "notes": ["HSE06's band edges were sought on its k-mesh, at points where the ground state's bands lie at or near their edges, and where its own levels pointed to a narrower gap. So a place that symmetry doesn't fix is usually taken from those bands, and is only rough.", "The change that spin–orbit coupling makes to the gap is from HSE06 made self-consistent with it.", "In our tests on 16 gaps under 4 eV, HSE06 with the coupling was 0.2 eV narrower than measured on average, and it can be 1 eV narrower in an ionic crystal.", "Coordinates of k are in the reciprocal axes of the conventional cell."], "values": {"band_gap_eV": 2.89, "gap_type": "indirect", "valence_top_at": "near k = (0.03, 0.98, 0.46)", "conduction_bottom_at": "zone-boundary point k = (0, 1, 0)", "least_direct_gap_eV": 3.49, "least_direct_gap_at": "near k = (0.04, 1, 0.31)", "band_gap_with_spin_orbit_eV": 2.38, "least_direct_gap_with_spin_orbit_eV": 2.83}, "structure": {"cell": {"a": 5.912, "b": 9.34, "c": 7.184}, "sites": [["Ca", "4a", 0, 0, 0], ["Bi", "4c", 0, 0.3291, 0.25], ["Al", "4c", 0, 0.6476, 0.25], ["O", "8f", 0, 0.2458, 0.5533], ["O", "8g", 0.2268, 0.5175, 0.25]], "relaxed_in": "r²SCAN", "starting_structure": "a calculated one from the Alexandria database"}, "ground_state": {"method": "r²SCAN", "program": "dft", "energy_above_hull_meV_per_atom": 104, "band_gap_eV": 2.28, "band_gap_with_spin_orbit_eV": 1.79, "magnetic_order": "none"}, "run_times": {"this_property": ["HSE06 single point with band energies, 2 runs (14 atoms): 12 s (3×3×3 k-mesh, bands at 4 k-points) and 18 s (48 k-points, bands at 5 k-points) on 16 vCPUs (AMD EPYC).", "HSE06+SOC single point with band energies (14 atoms, 3×3×3 k-mesh, bands at 4 k-points): 57 s on 16 vCPUs (AMD EPYC).", "Together these used 23 vCPU-minutes."]}}